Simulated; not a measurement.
{"formula": "RbBe2NpCl8", "space_group": "R-3", "property": "relaxed structure and formation energy", "method": {"name": "r²SCAN+rVV10", "program": "dft", "known_error": "On compounds of Pa to Cm in our tests, with or without rVV10, it missed over 50 measured formation enthalpies by 0.07 to 0.08 eV per atom and 147 volumes by 2.2% on average."}, "notes": ["A learned potential took the relaxation's first steps, and DFT finished it. No distortion of lower symmetry was looked for, except any that an order of spins or orbitals brings, so the crystal may be unstable against one.", "The values with spin–orbit coupling rest on a further run, with no atom moved and the spins started along c. All the others leave it out. With Pa to Cm we haven't tested the coupling's effect on the formation energy against measurement, and it can differ much between functionals and between programs.", "The hull is built from a list of measured and predicted phases of these elements, in the same method. Most of those were relaxed by a learned potential and then loosely by DFT, which in a few left the potential's cell as it was.", "In our tests the cohesive energies of Th to Cm missed by up to 1 eV per atom.", "A label such as Cl1 counts that element's sites, in the structure's order.", "The formation energy is relative to bcc Rb, hcp Be, α-Np and Cl₂ molecules.", "Our list of phases has no other structure of this formula, so none was compared.", "A partly filled 5f shell has several states in r²SCAN, and a calculation can end in one that is up to 0.1 eV per atom above the lowest, with another gap and another ranking of the magnetic orders.", "The moments on neptunium are the spins alone, without the orbital moment, which opposes the spin and is usually as large or larger. The real moments on neptunium, and their order, may be quite different, or they may vanish.", "Neptunium has no stable isotope, so this crystal is radioactive.", "r²SCAN+rVV10 can choose the wrong magnetic order, or give one to a crystal that really has none."], "caution": "Some of these results are doubtful; see the notes after them.", "values": {"formation_energy_eV_per_atom": -2.054, "energy_above_hull_meV_per_atom": 57, "cohesive_energy_eV_per_atom": 4.06, "band_gap_eV": 1.94, "gap_is_direct": true, "least_direct_gap_eV": 1.94, "density_g_per_cm3": 3.47, "volume_Å3_per_atom": 24.91, "magnetic_order": "ferromagnetic", "kind_of_order_is_decided_in_this_method": false, "net_moment_μB_per_formula_unit": 4.0, "formation_energy_with_spin_orbit_eV_per_atom": -2.034, "band_gap_with_spin_orbit_eV": 1.89, "dimensions_of_bonding": 3, "is_polar": false, "nearest_neighbours_Å": {"Be–Cl": 1.93, "Np–Cl": 2.76, "Rb–Cl": 3.54}, "neighbours": {"Rb": "12 Cl (6 at 3.54 and 6 at 3.56 Å) [RbCl₁₂ cuboctahedron]", "Be": "4 Cl (1 at 1.93 and 3 at 2.07 Å) [BeCl₄ tetrahedron]", "Np": "6 Cl at 2.76 Å [NpCl₆ octahedron]", "Cl1": "1 Be at 1.93 Å and 3 Rb at 3.56 Å", "Cl2": "1 Be at 2.07 Å, 1 Np at 2.76 Å and 1 Rb at 3.54 Å"}, "lowest_mixture_of_other_formulas": [{"formula": "RbBeCl3", "space_group": "C2/m", "share_of_atoms": 0.417, "formation_energy_eV_per_atom": -2.015, "structure_is_from": "OQMD"}, {"formula": "NpCl3", "space_group": "P6_3/m", "share_of_atoms": 0.333, "formation_energy_eV_per_atom": -2.533, "structure_is_from": "the Materials Project"}, {"formula": "BeCl2", "space_group": "I4_1/acd", "share_of_atoms": 0.25, "formation_energy_eV_per_atom": -1.707, "structure_is_from": "the Materials Project"}], "energy_above_that_mixture_meV_per_atom": 57}, "structure": {"cell": {"a": 6.158, "c": 27.3}, "sites": [["Rb", "3a", 0, 0, 0], ["Be", "6c", 0, 0, 0.2553], ["Np", "3b", 0, 0, 0.5], ["Cl", "6c", 0, 0, 0.3259], ["Cl", "18f", 0.0184, 0.3209, 0.7727]], "relaxed_in": "r²SCAN+rVV10", "before_relaxation": {"source": "a calculated one from the Alexandria database", "space_group": "R-3", "cell": {"a": 6.248, "c": 30.29}, "sites": [["Rb", "3a", 0, 0, 0], ["Be", "6c", 0, 0, 0.2469], ["Np", "3b", 0, 0, 0.5], ["Cl", "6c", 0, 0, 0.3112], ["Cl", "18f", 0.0047, 0.3122, 0.7775]]}}, "notes_on_the_results": {"notes": ["The lowest orders that were compared lie within 1 meV per magnetic atom of each other, so in this method the crystal would order only below about 10 K, if at all, unless other pairs of spins couple more strongly.", "The crystal's relaxation moved far from the starting structure.", "Through its 4 Cl, Be shares corners with 3 Np. Through its 6 Cl, Np shares corners with 6 Be. That count leaves out Rb.", "The magnetic order is undecided, since the lowest states are too close to rank with confidence.", "The band gap is direct, at the zone-boundary point k = (0, 0.5, 1). Both edges of the gap belong to the majority spin. The valence bands are as high at Γ, to within 0.01 eV. r²SCAN puts the filled 5f levels of neptunium too high and the empty ones too low, so the real gap may be much wider than r²SCAN's, as it was by 1.5 to 2 eV in our tests of three dioxides. Here k is in the reciprocal axes of the conventional cell."]}, "run_times": {"relaxation_and_ground_state": ["The learned potential PET-OMat, first guess at the structure, which DFT may not use (12 atoms): 8 s on 4 vCPUs (AMD EPYC).", "r²SCAN+rVV10 single point, 3 runs (12 atoms, spin-polarised): from 35 s (25 k-points, light settings) to 3.4 min (32 k-points) on 4 vCPUs (Intel Xeon), summing to 5.0 min.", "r²SCAN+rVV10 single point, 10 runs (spin-polarised): from 19 s (24 atoms, 16 k-points, light settings) to 3.3 min (24 atoms, 64 k-points, light settings) on 16 vCPUs (Intel Xeon), summing to 9.7 min.", "r²SCAN+rVV10 relaxation, 2 runs (12 atoms, 32 k-points, spin-polarised): 61 s (2 steps) and 2.5 min (8 steps) on 16 vCPUs (Intel Xeon).", "r²SCAN+rVV10 single point with band energies, 2 runs (12 atoms, 196 k-points, spin-polarised): 55 s (bands at 44 k-points) and 75 s (bands at 52 k-points) on 16 vCPUs (Intel Xeon).", "r²SCAN+rVV10 single point with band energies (12 atoms, 25 k-points, bands at 12 k-points, spin-polarised): 1.9 min on 4 vCPUs (Intel Xeon).", "r²SCAN+rVV10+SOC single point with band energies (12 atoms, 25 k-points, bands at 12 k-points): 77 s on 16 vCPUs (Intel Xeon).", "Together these used 4.9 vCPU-hours."]}}